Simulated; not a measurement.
{"formula": "NaPtPaSe3", "space_group": "Cmcm", "property": "band gap", "method": {"name": "HSE06, without phonons or spin–orbit coupling, but for the values that name the coupling", "program": "dft", "known_error": "In our three tests on gaps that end in an empty f level, HSE06 without spin–orbit coupling lay 0 to 1.1 eV above the measured optical gap."}, "notes": ["HSE06's band edges were sought on its k-mesh, at points where the ground state's bands lie at or near their edges, and where its own levels pointed to a narrower gap. So a place that symmetry doesn't fix is usually taken from those bands, and is only rough.", "The change that spin–orbit coupling makes to the gap is from HSE06 made self-consistent with it.", "Coordinates of k are in the reciprocal axes of the conventional cell.", "The remaining notes are on the crystal's structure and ground state.", "Few compounds of Pa have been made, so a missing competing phase is likelier than usual.", "The ground state's two gaps alone don't show whether spin–orbit coupling has inverted the bands."], "values": {"band_gap_eV": 1.21, "gap_type": "indirect, but nearly direct", "valence_top_at": "Γ", "conduction_bottom_at": "near k = (0.33, 1, 0)", "least_direct_gap_eV": 1.22, "least_direct_gap_at": "zone-boundary point k = (0, 1, 0)", "band_gap_with_spin_orbit_eV": 1.11, "gap_type_with_spin_orbit": "indirect", "least_direct_gap_with_spin_orbit_eV": 1.15}, "structure": {"cell": {"a": 4.001, "b": 13.998, "c": 10.263}, "sites": [["Na", "4c", 0, 0.2337, 0.25], ["Pt", "4c", 0, 0.5247, 0.25], ["Pa", "4a", 0, 0, 0], ["Se", "4c", 0, 0.9109, 0.25], ["Se", "8f", 0, 0.3615, 0.5597]], "relaxed_in": "r²SCAN", "starting_structure": "a calculated one from the Alexandria database"}, "ground_state": {"method": "r²SCAN", "program": "dft", "energy_above_hull_meV_per_atom": 32, "band_gap_eV": 0.45, "band_gap_with_spin_orbit_eV": 0.32, "magnetic_order": "none"}, "run_times": {"this_property": ["HSE06 single point with band energies, 2 runs (12 atoms): 1.7 min (20 k-points, bands at 4 k-points) and 6.0 min (81 k-points, bands at 5 k-points) on 16 vCPUs (Intel Xeon).", "HSE06 single point (12 atoms, 48 k-points): 84 s on 16 vCPUs (Intel Xeon).", "HSE06+SOC single point with band energies (12 atoms, 48 k-points, bands at 1 k-point): 20 min on 32 vCPUs (Intel Xeon).", "Together these used 13 vCPU-hours."]}}